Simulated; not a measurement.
{"formula": "Nb6PtSn", "space_group": "Pm-3", "property": "Mössbauer parameters", "of": {"nucleus": "119Sn"}, "method": {"name": "r²SCAN", "program": "dft", "known_error": "In our tests its isomer shifts missed 27 measured ones by 0.12 mm/s on average, and its splittings were typically a quarter off, and too large for tin(II)."}, "notes": ["The parameters are for atoms at rest. Velocities are for the γ ray of 23.87 keV.", "The hyperfine field rests on the calculated magnetic order, leaves out its orbital and dipolar parts, and isn't given as a value. At Sb in Pd₂MnSb it was 15% too large (Phys. Rev. C 13, OSTI 7362589).", "The isomer shift is against CaSnO₃ or SnO₂, from the density at the nucleus by a straight line that is fitted to the measured shifts of 27 sites. How well it ranks similar crystals hasn't been tested.", "The values leave out spin–orbit coupling."], "caution": "The crystal's structure or ground state is in some doubt; see the notes after the results.", "values": {"sites": {"Sn": {"isomer_shift_mm_per_s": 1.44, "quadrupole_splitting_mm_per_s": 0, "contact_hyperfine_field_T": null}}}, "structure": {"cell": {"a": 5.235}, "sites": [["Nb", "6f", 0.2436, 0, 0.5], ["Pt", "1a", 0, 0, 0], ["Sn", "1b", 0.5, 0.5, 0.5]], "relaxed_in": "r²SCAN", "starting_structure": "a calculated one from the Open Quantum Materials Database"}, "ground_state": {"method": "r²SCAN", "program": "dft", "energy_above_hull_meV_per_atom": 41, "magnetic_order": "ferromagnetic", "kind_of_order_is_decided_in_this_method": false}, "notes_on_the_results": {"notes": ["At Sn the calculation gives a contact hyperfine field of −5.9 T, counted as positive along the crystal's net spin moment.", "By Löwdin's projections, Sn's valence shell holds 1.19 s and 2.97 p electrons. These counts move charge from anions to cations, so they compare only between sites with like neighbours, and to about 0.03 electron. In a few test crystals an s electron was worth about +3.6 mm/s of shift, and a p electron −0.4.", "The remaining notes are on the crystal's structure and ground state.", "The magnetic order is undecided, since the lowest states are too close to rank with confidence. DFT often gives a metal weak moments that the real one lacks, so this one's may not be real."]}, "run_times": {"this_property": ["r²SCAN single point with electric field gradients, 2 runs (8 atoms, spin-polarised): 26 s (1,372 k-points) and 39 s (2,662 k-points) on 16 vCPUs (AMD EPYC).", "r²SCAN single point (8 atoms, 686 k-points, spin-polarised): 49 s on 4 vCPUs (AMD EPYC).", "Together these used 21 vCPU-minutes."]}}